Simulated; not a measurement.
{"formula": "HgP2", "space_group": "P-3m1", "property": "infrared spectrum", "method": {"name": "r²SCAN+rVV10, from the harmonic vibrations at Γ and the Born charges, with the response to a field in r²SCAN", "program": "dft", "known_error": "In our tests of r²SCAN on 200 measured infrared and Raman lines of 41 crystals, half of the frequencies were within 1.6% and nine in ten within 7%, soft ones worst, but no intensity was compared with a measurement."}, "notes": ["By symmetry, the optical modes are A1g + Eg, seen in Raman spectra alone; and A2u + Eu, seen in infrared spectra alone.", "Only a few kinds of bond are examined in naming a mode's motion, so it may also stretch others.", "The lines are at their harmonic, transverse frequencies. Stability away from Γ wasn't calculated. Intensities are areas, averaged over directions and for a mole of the formula as it's written. A relative one has the largest as 100, and is null where symmetry forbids the line. Brackets give the direction of the field that is absorbed. Only the main shares of the kinetic energy are given.", "The values leave out spin–orbit coupling."], "caution": "Some of these results are doubtful; see the notes after them.", "structure": {"cell": {"a": 3.263, "c": 7.433}, "sites": [["Hg", "1a", 0, 0, 0], ["P", "2d", "1/3", "2/3", 0.4174]], "relaxed_in": "r²SCAN+rVV10", "starting_structure": "a calculated one from the Alexandria database"}, "values": {"infrared_active_lines": 2, "strongest_line_cm-1": null}, "ground_state": {"method": "r²SCAN+rVV10", "program": "dft", "energy_above_hull_meV_per_atom": 43, "magnetic_order": "none"}, "notes_on_the_results": {"notes": ["In r²SCAN+rVV10 the gap is only 0.25 eV, under the 0.3 eV that we ask of an infrared spectrum. So the spectrum's numbers are only as calculated, and none but the number of lines counts as a value.", "The Born charges, as means over directions and each element's atoms, are −0.10 for Hg and 0.05 for P.", "The lowest vibration at Γ, at 16 cm⁻¹, is too near zero to tell whether the crystal would distort.", "The remaining notes are on the crystal's structure and ground state.", "Another structure of this formula, one built by analogy with a form of CdP₂, in space group Pna2_1, lies 39 meV per atom below the crystal.", "In r²SCAN+rVV10, a gap as narrow as this crystal's is often half the real one, or less."]}, "run_times": {"this_property": ["r²SCAN+rVV10 finite-difference Γ-point phonons with their ground state (3 atoms, 576 k-points): 21 s on 16 vCPUs (Intel Xeon).", "r²SCAN DFPT permittivity and Born charges with their ground state (3 atoms, 576 k-points, 6,561-point k-mesh for the density and further k-points of its own for the field's response): 43 s on 4 vCPUs (AMD EPYC).", "Together these used 8.5 vCPU-minutes."]}}